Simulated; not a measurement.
{"formula": "TlBeCl3", "space_group": "C2/m", "property": "spin–orbit splittings at the band edges", "method": {"name": "r²SCAN with spin–orbit coupling", "program": "dft", "known_error": "In our tests on 11 semiconductors with no atom heavier than tellurium, r²SCAN's split-off energies were typically 5% under the measured ones (in Carrier and Wei, arXiv:cond-mat/0403409), while its gaps are usually too narrow, and its spin splittings have had only one test against measurement (Sakano et al., arXiv:1205.3005)."}, "notes": ["The bands, and so the gap, were made self-consistent with spin–orbit coupling, with no atom moved.", "The crystal has an inversion, which with time reversal keeps every level twofold, so no band's spins are split.", "Coordinates of k are in the reciprocal axes of the conventional cell.", "The remaining notes are on the crystal's structure and ground state.", "Without spin–orbit coupling, the gap in r²SCAN+rVV10 of a halide of Tl or Pb is typically about 10% too narrow.", "With spin–orbit coupling a gap in r²SCAN+rVV10 is usually too narrow, so it needn't be nearer the real one than the gap without."], "structure": {"cell": {"a": 10.615, "b": 8.752, "c": 5.171, "beta": 91.94}, "sites": [["Tl", "4i", 0.1729, 0, 0.7498], ["Be", "4g", 0, 0.3441, 0], ["Cl", "4i", 0.3979, 0, 0.2103], ["Cl", "8j", 0.113, 0.2191, 0.2271]], "relaxed_in": "r²SCAN+rVV10", "starting_structure": "a calculated one from the Open Quantum Materials Database"}, "values": {"r²SCAN_gap_without_the_coupling_eV": 4.42, "r²SCAN_gap_with_the_coupling_eV": 4.03, "valence_top_at": "zone-boundary point k = (1, 0, 0)", "conduction_bottom_at": "zone-boundary point k = (1, 0, 0)", "valence_spin_splitting_meV": 0, "valence_spin_splitting_coefficient_α_eV_Å": 0, "conduction_spin_splitting_meV": 0, "conduction_spin_splitting_coefficient_α_eV_Å": 0}, "ground_state": {"method": "r²SCAN+rVV10", "program": "dft", "energy_above_hull_meV_per_atom": 0, "magnetic_order": "none"}, "notes_on_the_results": {"notes": ["Without the coupling, neither edge is a threefold level that lies clear of the other bands, so no split-off energy is given."]}, "run_times": {"this_property": ["r²SCAN single point, 2 runs (10 atoms): 10 s (48 k-points) and 15 s (180 k-points) on 4 vCPUs (Intel Xeon).", "r²SCAN single point with band energies (10 atoms, 48 k-points, bands at 87 k-points): 4 s on 16 vCPUs (AMD EPYC).", "r²SCAN single point with band energies (10 atoms, 48 k-points, bands at 5 k-points): 9 s on 4 vCPUs (Intel Xeon).", "r²SCAN+SOC single point with band energies (10 atoms, 48 k-points, with a search for the band edges over many further k-points): 7 s on 16 vCPUs (Intel Xeon).", "Together these used 5.2 vCPU-minutes."]}}